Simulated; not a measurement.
{"formula": "Sr2Ni(SeO3)3", "space_group": "P-1", "property": "electric field gradients and quadrupole couplings", "method": {"name": "r²SCAN+U (U = 2.4 eV on Ni)", "program": "our DFT code", "known_error": "In our tests on 74 crystals, none a known magnet or with a U, 83 quadrupole couplings lay typically 10% from the measured ones, but small ones can be far off, and in four salts with nearly degenerate d orbitals Fe's Mössbauer splittings were mostly 1.6 to 3 times too large."}, "notes": ["The gradients are for atoms at rest. Vzz is the tensor's principal value of largest size. A coupling is the size of eQVzz/h, for the isotope's tabulated quadrupole moment Q (Stone, IAEA, INDC(NDS)-0833, 2021). A site's number counts its element's sites in the structure's order.", "The gradient at Ni is less sure than the known error says. In our repeats of gradients over 0.3 × 10²¹ V/m² that passed our other checks, our DFT code's and VASP's sizes differed by over a quarter at 17 of 48 sites of Ni and 12 of 44 of Ir, against 4% of all others.", "The gradients are those of the magnetic state, whose order, uneven filling of the orbitals or slight distortion can give a site a gradient or an asymmetry that the structure's symmetry forbids. Where it makes a site's atoms differ, the largest is given. An NQR line leaves out the hyperfine field of that order, which would split it.", "The remaining notes are on the crystal's structure and ground state.", "In our tests on oxides of divalent Mn or Ni, the gap in r²SCAN with a U was mostly too narrow, by up to 1.8 eV.", "r²SCAN+U can choose the wrong magnetic order, or give one to a crystal that really has none."], "values": {"sites": {"Sr1": {"Vzz_1e21_V_per_m2": -4.93, "asymmetry": 0.4, "isotope": "87Sr", "quadrupole_coupling_size_MHz": 36.3, "highest_NQR_line_MHz": 5.98}, "Sr2": {"Vzz_1e21_V_per_m2": -3.97, "asymmetry": 0.06, "isotope": "87Sr", "quadrupole_coupling_size_MHz": 29.3, "highest_NQR_line_MHz": 4.87}, "Ni": {"Vzz_1e21_V_per_m2": 2.42, "asymmetry": 0.61, "isotope": "61Ni", "quadrupole_coupling_size_MHz": 9.48, "highest_NQR_line_MHz": 5.03}, "Se1": {"Vzz_1e21_V_per_m2": -35.6, "asymmetry": 0.06}, "Se2": {"Vzz_1e21_V_per_m2": -34.9, "asymmetry": 0.07}, "Se3": {"Vzz_1e21_V_per_m2": -35.3, "asymmetry": 0.07}, "O1": {"Vzz_1e21_V_per_m2": 13.6, "asymmetry": 0.15, "Vzz_axis": "towards a neighbouring Se", "isotope": "17O", "quadrupole_coupling_size_MHz": 8.39, "highest_NQR_line_MHz": 2.51}, "O2": {"Vzz_1e21_V_per_m2": 14.0, "asymmetry": 0.07, "Vzz_axis": "towards a neighbouring Se", "isotope": "17O", "quadrupole_coupling_size_MHz": 8.64, "highest_NQR_line_MHz": 2.59}, "O3": {"Vzz_1e21_V_per_m2": 13.2, "asymmetry": 0.35, "Vzz_axis": "towards a neighbouring Se", "isotope": "17O", "quadrupole_coupling_size_MHz": 8.15, "highest_NQR_line_MHz": 2.39}, "O4": {"Vzz_1e21_V_per_m2": 13.0, "asymmetry": 0.21, "Vzz_axis": "towards a neighbouring Se", "isotope": "17O", "quadrupole_coupling_size_MHz": 8.07, "highest_NQR_line_MHz": 2.4}, "O5": {"Vzz_1e21_V_per_m2": 13.6, "asymmetry": 0.16, "Vzz_axis": "towards a neighbouring Se", "isotope": "17O", "quadrupole_coupling_size_MHz": 8.43, "highest_NQR_line_MHz": 2.52}, "O6": {"Vzz_1e21_V_per_m2": 14.0, "asymmetry": 0.31, "Vzz_axis": "towards a neighbouring Se", "isotope": "17O", "quadrupole_coupling_size_MHz": 8.65, "highest_NQR_line_MHz": 2.55}, "O7": {"Vzz_1e21_V_per_m2": 13.6, "asymmetry": 0.31, "Vzz_axis": "towards a neighbouring Se", "isotope": "17O", "quadrupole_coupling_size_MHz": 8.41, "highest_NQR_line_MHz": 2.48}, "O8": {"Vzz_1e21_V_per_m2": 13.6, "asymmetry": 0.02, "Vzz_axis": "towards a neighbouring Se", "isotope": "17O", "quadrupole_coupling_size_MHz": 8.44, "highest_NQR_line_MHz": 2.53}, "O9": {"Vzz_1e21_V_per_m2": 14.0, "asymmetry": 0.19, "Vzz_axis": "towards a neighbouring Se", "isotope": "17O", "quadrupole_coupling_size_MHz": 8.64, "highest_NQR_line_MHz": 2.57}}}, "structure": {"cell": {"a": 7.305, "b": 7.622, "c": 8.732, "alpha": 103.06, "beta": 105.59, "gamma": 95.25}, "sites": [["Sr", "2i", 0.1264, 0.4826, 0.3049], ["Sr", "2i", 0.2556, 0.9148, 0.1107], ["Ni", "2i", 0.4046, 0.6648, 0.7468], ["Se", "2i", 0.1375, 0.9165, 0.7043], ["Se", "2i", 0.2666, 0.3625, 0.9117], ["Se", "2i", 0.4042, 0.2128, 0.5448], ["O", "2i", 0.0091, 0.1239, 0.1815], ["O", "2i", 0.026, 0.2949, 0.854], ["O", "2i", 0.135, 0.6979, 0.5973], ["O", "2i", 0.2697, 0.589, 0.9097], ["O", "2i", 0.328, 0.3612, 0.1139], ["O", "2i", 0.3352, 0.4229, 0.5731], ["O", "2i", 0.3573, 0.9443, 0.849], ["O", "2i", 0.3709, 0.7503, 0.3266], ["O", "2i", 0.4372, 0.187, 0.3566]], "relaxed_in": "r²SCAN+U (U = 2.4 eV on Ni)", "starting_structure": "a calculated one from the Materials Project"}, "ground_state": {"method": "r²SCAN+U", "program": "our DFT code", "energy_above_hull_meV_per_atom": 0, "magnetic_order": "antiferromagnetic"}, "notes_on_the_results": {"notes": ["By Löwdin's projections, O2's p orbital along the axis of Vzz holds 1.39 electrons, and the two across it 1.79 each on average; O6's p orbital along the axis of Vzz holds 1.42 electrons, and the two across it 1.81 each on average; O9's p orbital along the axis of Vzz holds 1.42 electrons, and the two across it 1.80 each on average. These counts move charge from anions to cations, so they compare only between sites with like neighbours, and to about 0.03 electron. In our tests such counts followed large changes of a gradient, but not always those of about 10%."]}, "run_times": {"this_property": ["Our DFT code, r²SCAN+U single point with electric field gradients (60 atoms, 60 k-points, spin-polarised): 3.6 min on 16 vCPUs (AMD EPYC).", "Our DFT code, r²SCAN+U single point (60 atoms, 60 k-points, spin-polarised): 5.6 min on 16 vCPUs (AMD EPYC).", "Together these used 2.5 vCPU-hours."]}}